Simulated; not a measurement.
{"formula": "Ce2Pd2Cd", "space_group": "P4/mbm", "property": "a calculation that gave no result", "of": {"calculation": "magnetocrystalline anisotropy", "settings": {"functional": "r2SCAN", "self-consistent": false}}, "method": {"name": "magnetocrystalline anisotropy, for the crystal as relaxed in r²SCAN", "program": "dft"}, "notes": ["The remaining notes are on the crystal's structure and ground state.", "r²SCAN leaves the 4f electron of trivalent Ce at the Fermi level, which can make an insulator a metal. A partly filled 4f shell has several states in r²SCAN, and a calculation can end in one that is up to 0.1 eV per atom above the lowest.", "r²SCAN can give a metal moments that are too large, or that the real one lacks, and can choose the wrong order."], "caution": "The crystal's structure or ground state is in some doubt; see the notes after the results.", "structure": {"cell": {"a": 7.815, "c": 3.902}, "sites": [["Ce", "4g", 0.1749, 0.6749, 0], ["Pd", "4h", 0.3713, 0.8713, 0.5], ["Cd", "2b", 0, 0, 0.5]], "relaxed_in": "r²SCAN", "starting_structure": "a calculated one from the Materials Project"}, "ground_state": {"method": "r²SCAN", "program": "dft", "energy_above_hull_meV_per_atom": 0, "magnetic_order": "antiferromagnetic", "kind_of_order_is_decided_in_this_method": false}, "notes_on_the_results": {"notes": ["The anisotropy is not settled, since the spins' response to spin–orbit coupling could not be solved.", "The remaining notes are on the crystal's structure and ground state.", "The magnetic order is undecided, since the lowest states are too close to rank with confidence.", "A distortion to a lower symmetry strains the crystal by up to 0.3%, which is averaged out in the structure that is given."]}, "run_times": {"this_calculation": ["r²SCAN single point with force-theorem magnetic anisotropy, stopped by an error (20 atoms, 5×5×5 k-mesh, spin-polarised): 30 min on 16 vCPUs (AMD EPYC)."]}}